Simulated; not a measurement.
{"formula": "Ta4AlC3", "space_group": "P6_3/mmc", "property": "surface energy and work function", "of": {"face": "(1 0 -1 1)", "terminations": ["TaAl, with C at 0.26 Å beneath it as cut", "Ta, with TaC at 0.32 Å beneath it as cut"]}, "method": {"name": "r²SCAN on a slab", "program": "dft", "known_error": "In our r²SCAN tests, work functions were 0.2 eV too low on average and up to 0.7 (37 faces of 16 crystals), and five elements' mean surface energies within 21% of measurement; compounds' are untested."}, "notes": ["The surface stress is rough: in our test on one face of a metal, it went from 0.8 to 1.9 N/m with the mesh and the thickness.", "The cut parts a slightly buckled plane of atoms, and a face that ends in the whole plane can have very different values.", "The cut breaks 32.9 Ta–Ta (3.06 to 3.22 Å), 19.7 Ta–C (2.16 to 2.24 Å), 7.9 Ta–Al (2.87 Å) and 5.3 Al–Al (3.13 Å) bonds per nm², for the two new faces together.", "The slab's two sides differ, so its energy and stress are their means, and any pair of numbers is in the order of the terminations.", "The slab is bare and stoichiometric. A learned potential (PET-OMat) chose its cut and starting positions, from which r²SCAN relaxed it, with its middle held. A reconstruction may have been missed, and no other thickness was tried.", "The values leave out spin–orbit coupling."], "caution": "The crystal's structure or ground state is in some doubt; see the notes after the results.", "values": {"mean_surface_energy_J_per_m2": 3.11, "work_function_eV": [4.48, 4.54], "mean_tensile_surface_stress_averaged_over_directions_N_per_m": 1.8, "outer_atoms_move_out_from_slab_middle_A": [{"Ta": -0.16, "Al": -0.22}, {"Ta": -0.28}]}, "structure": {"cell": {"a": 3.125, "c": 24.168}, "sites": [["Ta", "4e", 0, 0, 0.1574], ["Ta", "4f", "1/3", "2/3", 0.0553], ["Al", "2c", "1/3", "2/3", 0.25], ["C", "2a", 0, 0, 0], ["C", "4f", "1/3", "2/3", 0.6079]], "relaxed_in": "r²SCAN", "starting_structure": "a measured one from the Crystallography Open Database", "slab": {"atoms": 64, "thickness_A": 10.8, "surface_cell": {"a": 3.13, "b": 24.37, "gamma": 86.3}}}, "ground_state": {"method": "r²SCAN", "program": "dft", "energy_above_hull_meV_per_atom": 4, "magnetic_order": "none"}, "notes_on_the_results": {"notes": ["Another cut of this face gives 3.04 J/m², as the mean of its two sides.", "The remaining notes are on the crystal's structure and ground state.", "Learned potentials relaxed some other structures of this formula and put them higher, and DFT didn't calculate them, so one may still be lower."]}, "run_times": {"this_property": ["The learned potential PET-OMat, first guess at the structure, which DFT may not use (16 atoms): 13 s on 4 vCPUs (AMD EPYC).", "The learned potential PET-OMat, screening and relaxations of candidate slabs, 4 runs: from 40 s (at most 112 atoms, 1 face) to 1.8 min (at most 112 atoms, 11 faces) on 16 vCPUs, summing to 5.2 min.", "r²SCAN relaxation in a fixed cell, 4 runs (cell with vacuum): from 17 s (16 atoms, 144 k-points, 5 steps) to 28 min (64 atoms, 24 k-points, 6 steps) on 16 vCPUs (AMD EPYC), summing to 59 min.", "r²SCAN single point, 7 runs: from 4 s (16 atoms, 972 k-points) to 9.7 min (64 atoms, 54 k-points, cell with vacuum) on 16 vCPUs (AMD EPYC), summing to 16 min.", "Together these used 21 vCPU-hours.", "These runs were for 4 cuts of its faces together."]}}